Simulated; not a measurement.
{"material": "amorphous Si₇₅B₂₅ oxide", "family": "silicate glasses and oxynitrides", "design": {"base": "Si", "second": "B", "second_percent": 25, "third": null, "third_percent": 0, "fourth": null, "fourth_percent": 0, "nitrogen": 0}, "nominal_atomic_percent": {"B": 8.7, "O": 65.22, "Si": 26.09}, "method": "One cell of this glass, which learned potentials quenched from the melt and DFT then relaxed. One cell's values scatter about the glass's. Springs kept the hot anions from pairing. So fast a quench leaves more disorder than a real glass has, and the composition may really crystallise or unmix. VASP then calculated the cells in r²SCAN+rVV10 at one k-point, without spin. A cell counts as relaxed if no force is over 0.15 eV/Å. A learned potential proposes how the ions follow a strain or a field, and directions in which it slides are pinned. That can leave one cell's modulus a fifth too high. The moduli are Voigt's averages, an upper bound. Neighbours are counted within 1.32 times the cation's usual distance to its three nearest anions, and their means are over the cations. The mean bond length averages each kind of bond's median. The formation energy is from the elements' crystals and molecules, whose runs had their own cutoff and k-meshes, with no correction. The electrons' responses are plain r²SCAN's. The spectrum is of independent electrons on a finer mesh, with the empty bands raised by HSE06's shift. Tauc's line is fitted where α is 30,000 to 200,000 per cm, and no gap is given where it ends well below the cells' lowest transitions. The index is at 633 nm, from ε∞ in a finite field, with that spectrum's dispersion.", "check_against_measurements": {"summary": "Against measurements on dense films and bulk glasses of oxides and oxynitrides, this method's mean error, and its root-mean-square error in a change, were: density 1% low and 5% (45 cases); Young's modulus 18% low and 21% (29 cases); index 1% high and 3% (34 cases); dielectric constant κ 3% low and 37% (76 cases); Tauc gap 13% low and 23% (31 cases, and 1 with no value). Over amorphous materials of all sorts, they were 1% high and 2% for 50 bond lengths, and 1% high and 13% for 53 coordination numbers. No formation energy or thermal conductivity was compared.", "properties": {"density": {"bar": "met", "least_change_taken_as_resolved": "12%"}, "Young's modulus": {"bar": "missed, with an error in a change of 21% (23% among films), against a bar of 11% and 64% for predicting no change", "least_change_taken_as_resolved": "26%"}, "refractive index": {"bar": "missed, with an error in a change of 4.1% among films, against a bar of 3.5% and 19% for predicting no change", "least_change_taken_as_resolved": "7%"}, "dielectric constant κ": {"bar": "missed, with an error in a change of 37% (45% among films), against a bar of 15% and 90% for predicting no change", "least_change_taken_as_resolved": "45%"}, "Tauc gap": {"bar": "missed, with an error in a change of 23%, against a bar of 9% and 39% for predicting no change", "least_change_taken_as_resolved": "26%"}, "mean bond length": {"bar": "missed, with an error in a change of 2.7% among films, against a bar of 2% and 22% for predicting no change", "least_change_taken_as_resolved": "4%"}, "mean coordination number": {"bar": "missed, with an error in a change of 13% (15% among films), against a bar of 10% and 69% for predicting no change", "least_change_taken_as_resolved": "17%"}}}, "atoms_in_the_cell": {"B": 10, "O": 67, "Si": 26}, "density_g_per_cm3": 2.078, "youngs_modulus_gpa": 42.071, "mean_coordination": 3.722, "mean_bond_length_angstrom": 1.564, "formation_energy_ev_per_atom": -2.838, "static_dielectric_constant": 3.565, "refractive_index": 1.452, "tauc_gap_ev": 8.172, "bulk_modulus_gpa": 26.029, "shear_modulus_gpa": 17.094, "electronic_dielectric_constant": 2.088, "hse06_gap_between_levels_at_gamma_ev": 7.038, "failures": [], "structure_from_the_learned_potential": {"cubic_cell_side_angstrom": 11.484, "positions_angstrom": {"B": [[7.081, 7.14, 0.304], [9.027, 2.333, 3.421], [0.983, 1.461, 2.714], [6.406, 10.979, 0.205], [6.921, 3.628, 3.346], [10.79, 0.947, 4.55], [7.394, 4.861, 7.794], [5.856, 8.194, 9.843], [7.402, 4.945, 1.179], [3.436, 8.218, 10.331]], "O": [[1.572, 1.003, 6.745], [3.487, 11.026, 4.352], [8.423, 7.417, 0.331], [4.543, 8.298, 9.515], [11.034, 3.729, 0.151], [10.762, 8.239, 6.447], [7.327, 0.289, 11.12], [5.709, 6.536, 4.938], [3.108, 9.216, 11.197], [11.256, 11.041, 8.132], [7.8, 2.722, 3.848], [11.463, 9.212, 10.08], [8.448, 1.609, 9.149], [5.256, 10.716, 11.01], [1.46, 10.347, 2.494], [1.667, 7.231, 5.83], [2.41, 3.415, 7.497], [9.445, 8.016, 8.914], [2.454, 4.883, 5.394], [9.44, 7.387, 4.25], [1.46, 5.198, 1.016], [9.554, 1.272, 4.098], [0.463, 1.399, 3.973], [10.414, 9.271, 2.366], [2.336, 1.217, 2.611], [5.969, 4.101, 4.206], [1.299, 4.902, 9.891], [7.23, 4.961, 6.436], [0.953, 5.862, 3.528], [9.133, 9.66, 4.822], [10.523, 6.18, 1.77], [9.666, 3.007, 2.416], [9.44, 1.695, 0.157], [7.863, 5.934, 8.507], [2.605, 7.153, 10.239], [0.528, 7.085, 8.663], [10.609, 6.634, 10.763], [0.24, 1.671, 1.595], [6.189, 7.95, 11.154], [9.637, 11.006, 10.194], [2.959, 0.395, 11.411], [1.076, 7.802, 1.776], [6.929, 1.709, 6.709], [2.811, 5.881, 7.929], [4.471, 8.786, 5.254], [4.705, 4.636, 6.566], [5.311, 10.981, 6.431], [4.111, 1.685, 6.769], [1.332, 9.876, 6.433], [6.582, 6.013, 0.908], [6.792, 8.297, 8.857], [7.135, 3.717, 8.495], [1.898, 2.756, 11.143], [10.886, 0.142, 5.642], [0.601, 0.421, 10.419], [8.167, 7.872, 6.668], [6.077, 10.47, 3.997], [7.833, 8.796, 2.682], [5.36, 8.262, 2.837], [3.936, 10.605, 1.849], [8.639, 4.896, 0.566], [0.548, 8.75, 4.216], [2.68, 1.34, 9.048], [6.571, 10.498, 1.454], [5.823, 1.211, 8.714], [3.348, 6.859, 3.812], [6.964, 3.982, 2.025]], "Si": [[9.57, 6.25, 0.465], [3.112, 4.707, 6.857], [7.166, 2.108, 8.31], [8.717, 0.791, 10.53], [10.442, 2.533, 1.078], [4.822, 10.347, 5.027], [0.651, 6.235, 1.982], [10.874, 7.761, 9.607], [5.502, 0.951, 7.102], [8.068, 7.528, 8.247], [5.89, 5.035, 5.523], [2.822, 11.178, 2.878], [0.731, 8.528, 5.786], [2.085, 6.231, 4.612], [1.828, 6.238, 9.156], [3.814, 10.573, 0.226], [2.694, 1.84, 7.523], [11.153, 10.774, 9.716], [0.533, 11.267, 6.737], [6.399, 9.528, 2.719], [1.991, 1.268, 10.504], [9.352, 8.254, 5.659], [1.084, 4.151, 11.296], [9.243, 8.814, 3.403], [4.741, 7.587, 4.189], [0.53, 9.052, 2.651]]}}, "structure_relaxed_by_dft": {"cubic_cell_side_angstrom": 11.515, "positions_angstrom": {"B": [[7.105, 7.176, 0.314], [9.059, 2.338, 3.438], [0.99, 1.444, 2.711], [6.43, 10.999, 0.214], [6.952, 3.647, 3.369], [10.829, 0.93, 4.562], [7.41, 4.873, 7.825], [5.878, 8.218, 9.87], [7.424, 4.976, 1.192], [3.438, 8.253, 10.341]], "O": [[1.579, 0.996, 6.766], [3.495, 11.048, 4.352], [8.451, 7.456, 0.354], [4.563, 8.311, 9.548], [11.062, 3.735, 0.16], [10.8, 8.277, 6.455], [7.367, 0.267, 11.163], [5.715, 6.553, 4.961], [3.108, 9.264, 11.198], [11.306, 11.06, 8.155], [7.833, 2.739, 3.872], [11.491, 9.232, 10.103], [8.452, 1.602, 9.18], [5.278, 10.743, 11.046], [1.462, 10.375, 2.494], [1.673, 7.252, 5.841], [2.404, 3.418, 7.495], [9.47, 8.031, 8.934], [2.45, 4.901, 5.402], [9.479, 7.414, 4.262], [1.451, 5.211, 1.026], [9.592, 1.281, 4.125], [0.476, 1.36, 3.974], [10.44, 9.302, 2.385], [2.348, 1.211, 2.602], [5.997, 4.119, 4.231], [1.302, 4.926, 9.932], [7.227, 4.979, 6.469], [0.954, 5.895, 3.536], [9.152, 9.687, 4.838], [10.55, 6.205, 1.777], [9.687, 2.997, 2.413], [9.476, 1.692, 0.145], [7.884, 5.947, 8.535], [2.594, 7.195, 10.242], [0.512, 7.094, 8.683], [10.631, 6.662, 10.798], [0.239, 1.664, 1.595], [6.22, 7.987, 11.183], [9.676, 11.04, 10.209], [2.989, 0.414, 11.427], [1.073, 7.829, 1.778], [6.939, 1.714, 6.731], [2.793, 5.886, 7.946], [4.485, 8.81, 5.267], [4.7, 4.648, 6.577], [5.315, 11.017, 6.442], [4.119, 1.689, 6.795], [1.35, 9.898, 6.447], [6.606, 6.047, 0.917], [6.816, 8.306, 8.879], [7.157, 3.72, 8.519], [1.889, 2.763, 11.17], [10.93, 0.124, 5.657], [0.619, 0.408, 10.447], [8.203, 7.882, 6.685], [6.083, 10.495, 4.007], [7.849, 8.815, 2.706], [5.376, 8.28, 2.852], [3.939, 10.628, 1.84], [8.663, 4.928, 0.566], [0.564, 8.778, 4.222], [2.681, 1.358, 9.068], [6.587, 10.509, 1.463], [5.828, 1.214, 8.737], [3.354, 6.885, 3.827], [7.0, 4.018, 2.051]], "Si": [[9.594, 6.281, 0.473], [3.105, 4.719, 6.868], [7.176, 2.11, 8.336], [8.743, 0.783, 10.558], [10.471, 2.529, 1.077], [4.827, 10.375, 5.038], [0.65, 6.26, 1.988], [10.897, 7.781, 9.633], [5.512, 0.954, 7.121], [8.092, 7.542, 8.266], [5.896, 5.05, 5.546], [2.83, 11.202, 2.875], [0.742, 8.554, 5.794], [2.088, 6.253, 4.621], [1.82, 6.259, 9.178], [3.824, 10.61, 0.215], [2.695, 1.845, 7.538], [11.195, 10.798, 9.74], [0.545, 11.286, 6.754], [6.415, 9.549, 2.732], [2.0, 1.276, 10.529], [9.385, 8.281, 5.677], [1.082, 4.164, 11.331], [9.264, 8.839, 3.418], [4.752, 7.606, 4.205], [0.529, 9.08, 2.658]]}}, "run_times": ["melt and quench on the learned potential PET-MAD-S 1.6, 6 runs (98 to 103 atoms): 2,999 to 7,600 s each on 4 vCPUs (AMD EPYC, Intel Xeon).", "r²SCAN+rVV10 relaxation in VASP, 6 runs (98 to 103 atoms): 210 to 592 s each on 16 vCPUs (AMD EPYC, Intel Xeon).", "r²SCAN response to a field in VASP, 4 runs (98 to 103 atoms): 731 to 890 s each on 16 vCPUs (Intel Xeon).", "r²SCAN response to a field in VASP (again, by damped steps, as the Born charges had missed their sum rule), 3 runs (98 to 103 atoms): 1,344 to 1,636 s each on 16 vCPUs (AMD EPYC, Intel Xeon).", "r²SCAN+rVV10 force constants in VASP, 4 runs (98 to 103 atoms): 392 to 591 s each on 16 vCPUs (AMD EPYC, Intel Xeon).", "r²SCAN+rVV10 elastic constants in VASP, 6 runs (98 to 103 atoms): 562 to 1,104 s each on 16 vCPUs (AMD EPYC, Intel Xeon).", "HSE06 levels in VASP, 4 runs (98 to 103 atoms): 112 to 225 s each on 16 vCPUs (AMD EPYC).", "r²SCAN optical spectrum in VASP, 4 runs (98 to 103 atoms): 361 to 684 s each on 16 vCPUs (AMD EPYC, Intel Xeon)."]}